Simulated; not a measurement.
{"formula": "Ag7ZnF12", "space_group": "R-3", "property": "band gap", "method": {"name": "HSE06, without phonons or spin–orbit coupling", "program": "dft", "known_error": "In our tests HSE06 and r²SCAN disagreed on which magnets are half-metals, as on Co₂MnSi and Co₂FeSi, and we have no test of one spin's gap against measurement."}, "notes": ["HSE06 exaggerates a metal's splitting of the spins, and can make a half-metal of one that really has no such gap, or no moments.", "The calculation keeps the crystal's symmetry, so it could miss a gap that needs orbitals or charges to order, or atoms to pair.", "The remaining notes are on the crystal's structure and ground state.", "Without a U, r²SCAN can turn an insulating oxide or halide with moments into a metal.", "r²SCAN can give a metal moments that are too large, or that the real one lacks, and can choose the wrong order."], "structure": {"cell": {"a": 15.496, "c": 5.872}, "sites": [["Ag", "3a", 0, 0, 0], ["Ag", "18f", 0.0764, 0.246, 0.5065], ["Zn", "3b", 0, 0, 0.5], ["F", "18f", 0.0463, 0.603, 0.0212], ["F", "18f", 0.0461, 0.9235, 0.6989]], "relaxed_in": "r²SCAN", "starting_structure": "a calculated one from the Alexandria database"}, "values": {"band_gap_eV": 0.0, "gap_of_one_spin_eV": 3.5, "sizes_of_the_largest_moments_within_atomic_spheres_μB": {"Ag": 0.31, "F": 0.14}}, "ground_state": {"method": "r²SCAN", "program": "dft", "energy_above_hull_meV_per_atom": 94, "band_gap_eV": 0.0, "magnetic_order": "ferromagnetic"}, "notes_on_the_results": {"notes": ["It is a half-metal in HSE06: the majority spin has a gap of 3.50 eV, with the Fermi level about 0.9 eV above the gap's lower edge.", "In r²SCAN it is a half-metal too.", "The remaining notes are on the crystal's structure and ground state.", "The ground state's Fermi level lies about 0.6 eV below a gap of about 1.4 eV, with 3 holes between them for every 20 atoms."]}, "run_times": {"this_property": ["HSE06 single point with band energies, 2 runs (20 atoms, 54 k-points, bands at 6 k-points, spin-polarised): 5.9 to 12 min each on 32 vCPUs (AMD EPYC).", "PBEsol+U single point, 2 runs (20 atoms, 7 k-points, spin-polarised): 13 to 14 s each on 4 vCPUs (AMD EPYC).", "PBEsol+U search for the lowest filling of the orbitals (20 atoms, 7 k-points, spin-polarised, light settings): 65 s on 4 vCPUs (AMD EPYC).", "Together these used 9.8 vCPU-hours."]}}